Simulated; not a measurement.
{"formula": "Y6In3O2", "space_group": "I4/mmm", "property": "phonon-limited electrical resistivity", "method": {"name": "Harmonic phonons and their coupling to the electrons by linear response in r²SCAN, without spin–orbit coupling, and then the Boltzmann equation, whose result our own script scales to the converged plasma energy", "program": "dft", "known_error": "In our tests it gave 0.35 to 1.6 times the measured resistivities of 37 compounds, and typically 0.85 times."}, "notes": ["The mesh of phonons stands for a supercell 14 Å wide. The electrons' smearing of 0.4 eV, with which the phonons were calculated, can hide a weak charge-density wave. For the sums over the Fermi surface, the phonons and their coupling were interpolated onto a much denser mesh.", "The resistivity that is given without an axis is the inverse of the conductivity's mean over directions, the mean free path is a mean too, and the plasma energy a root mean square.", "In our tests on 20 superconductors, λ in r²SCAN was typically 1.5 times the value inferred from experiment."], "values": {"resistivity_300K_microohm_cm": 75, "resistivity_by_axis_300K_microohm_cm": {"a": 53, "c": 560}, "resistivity_rise_300K_percent_per_K": 0.36, "resistivity_77K_microohm_cm": 13, "resistivity_of_8nm_wire_along_best_of_three_axes_300K_microohm_cm": 74, "current_weighted_mean_free_path_300K_nm": 7.5, "drude_lifetime_300K_fs": 18, "electronic_thermal_conductivity_by_wiedemann_franz_300K_W_per_m_K": 9.7, "plasma_energy_eV": 1.9, "plasma_energy_by_axis_eV": {"a": 2.3, "c": 0.7}, "root_mean_square_fermi_speed_1e6_m_per_s": 0.29, "states_of_both_spins_at_fermi_level_per_eV_per_atom": 0.41, "electron_phonon_coupling_lambda": 0.21, "transport_electron_phonon_coupling": 0.24, "phonon_energy_below_which_half_of_the_transport_coupling_lies_meV": 13, "phonon_energy_below_which_half_of_the_resistivity_at_77K_lies_meV": 11}, "structure": {"cell": {"a": 4.684, "c": 24.672}, "sites": [["Y", "4e", 0, 0, 0.3045], ["Y", "8g", 0, 0.5, 0.085], ["In", "2a", 0, 0, 0], ["In", "4e", 0, 0, 0.1755], ["O", "4e", 0, 0, 0.3994]], "relaxed_in": "r²SCAN", "starting_structure": "a calculated one from the Alexandria database"}, "ground_state": {"method": "r²SCAN", "program": "dft", "energy_above_hull_meV_per_atom": 88, "magnetic_order": "none"}, "notes_on_the_results": {"notes": ["In μΩ cm, the resistivity is 1207 times the transport coupling, λ_tr, over the square of the plasma energy in eV, times 0.96 for how fully 300 K excites the phonons, and times 0.99 for the rest: the current favours the states that scatter least, and the bands change within kT of the Fermi level. The rise with temperature and the value at 77 K are by Ziman's formula, which at 77 K lay 10 to 80% above the full Boltzmann equation in our tests.", "The wire is a square one along a, the best of three directions at right angles, whose walls scatter every electron diffusely. Wires in other directions may differ: in our two tests on cubic metals, they gave up to 7% more in NiAl, and about twice as much in ReO₃.", "The mean free path isn't scaled to the converged plasma energy, and its convergence with the mesh for the Fermi surface wasn't checked. With an eighth of the points on the mesh for the Fermi surface, the resistivity comes out within 1%, and changes by up to 4% along single directions, and the wire's differs by under 1%. The full mesh's density of states is within 3% of the converged one. The phonons' own mesh wasn't refined. The phonons were calculated directly at none of the wavevectors that would double the primitive cell, so an instability there could be missed."]}, "run_times": {"this_property": ["r²SCAN single point, 2 runs (11 atoms): 7 s (49 k-points) and 44 s (324 k-points) on 4 vCPUs.", "r²SCAN relaxation (11 atoms, 128 k-points, 2 steps): 10 s on 4 vCPUs (Intel Xeon).", "r²SCAN DFPT electron–phonon coupling with its ground state, Boltzmann resistivity and Eliashberg equations (11 atoms, 72 k-points, 9-point q-mesh, 1,944-point fine k- and q-mesh): 16 min on 60 vCPUs (Intel Xeon).", "Together these used 16 vCPU-hours."]}}